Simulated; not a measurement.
{"formula": "C3H6IN3S2", "space_group": "C2/c", "property": "orbital make-up of the electronic states", "method": {"name": "r²SCAN+rVV10, with Löwdin's projections of the states", "program": "our DFT code", "known_error": "In our tests on 61 crystals, our DFT code and VASP agreed within 0.05 eV on a centre and 1 point on a share nine times in ten, but another choice of orbitals often changes a share by 10 to 60% of itself, and typically moves a centre by 0.1 eV, or by 0.3 for an early metal's d and 0.7 for a metal's p."}, "notes": ["Our DFT code projects the states on free atoms' orbitals, made orthogonal by Löwdin's method, and our own script averages over energy, so counts and shares are approximate.", "A shell's centre is the mean energy of the middle 80% of its filled states, over all its element's atoms, and its marks are the means around their 10% and 90% points. Its count includes its share of the bonds, so a formally empty shell has one too.", "What a shell has below the lowest energy that is counted, as in the 2s bands of N, O and F, is left out, so its count can be short.", "Energies are from the valence-band top, and states are counted down to −12 eV. A shell may have gaps between its marks, so its centre is a mean and needn't be a level. Weight in a distant band can pull a mark far out, and the centre too.", "The shares of the highest filled and the lowest empty state are means over any states that are degenerate with them. Those within 0.3 eV can differ, since a flatter band nearby can outweigh that state.", "The rest of the states lies in shells that aren't named, such as most elements' outer s, or in no orbital, as between the atoms.", "These states are calculated without spin–orbit coupling, which would split I 5p.", "The remaining notes are on the crystal's structure and ground state.", "In a crystal of molecules, the gap in r²SCAN+rVV10 was typically 35 to 45% narrower than by G₀W₀ in our tests.", "With spin–orbit coupling a gap in r²SCAN+rVV10 is usually too narrow, so it needn't be nearer the real one than the gap without."], "structure": {"cell": {"a": 10.979, "b": 18.893, "c": 8.125, "beta": 109.31}, "sites": [["C", "8f", 0.1733, 0.0936, 0.3504], ["C", "8f", 0.1864, 0.2205, 0.2078], ["C", "8f", 0.2014, 0.4005, 0.835], ["H", "8f", 0.0853, 0.0676, 0.5282], ["H", "8f", 0.0909, 0.4165, 0.9919], ["H", "8f", 0.1026, 0.2096, 0.0931], ["H", "8f", 0.1295, -0.0032, 0.4183], ["H", "8f", 0.1298, 0.4922, 0.8945], ["H", "8f", 0.1964, 0.2775, 0.2298], ["N", "8f", 0.1247, 0.0496, 0.4385], ["N", "8f", 0.1379, 0.4389, 0.916], ["N", "8f", 0.2242, 0.0655, 0.2384], ["S", "8f", 0.1647, 0.1833, 0.3999], ["S", "8f", 0.1691, 0.3098, 0.8278], ["I", "4e", 0, 0.3893, 0.25], ["I", "4e", 0, 0.8708, 0.25]], "relaxed_in": "r²SCAN+rVV10", "starting_structure": "a measured one from the Crystallography Open Database"}, "values": {"filled_shells": {"C 2p": {"electrons_per_atom": 2.2, "centre_eV": -6.08, "lower_mark_eV": -9.0, "upper_mark_eV": -3.8}, "H 1s": {"electrons_per_atom": 0.5, "centre_eV": -7.14, "lower_mark_eV": -9.7, "upper_mark_eV": -3.4}, "N 2p": {"electrons_per_atom": 3.6, "centre_eV": -5.22, "lower_mark_eV": -9.4, "upper_mark_eV": -1.3}, "S 3p": {"electrons_per_atom": 3.8, "centre_eV": -3.14, "lower_mark_eV": -6.8, "upper_mark_eV": -0.9}, "I 5p": {"electrons_per_atom": 5.7, "centre_eV": -0.37, "lower_mark_eV": -0.9, "upper_mark_eV": -0.1}}, "shares_within_0.3_eV_of_the_valence_band_top_percent": {"I 5p": 84, "S 3p": 9, "N 2p": 4, "H 1s": 1, "C 2p": 1, "the rest": 1}, "shares_within_0.3_eV_of_the_conduction_band_bottom_percent": {"C 2p": 53, "N 2p": 28, "S 3p": 12, "I 5p": 1, "H 1s": 1, "the rest": 6}, "shares_of_the_highest_filled_state_percent": {"I 5p": 77, "S 3p": 16, "N 2p": 3, "H 1s": 1, "C 2p": 1, "the rest": 1}, "shares_of_the_lowest_empty_state_percent": {"C 2p": 54, "N 2p": 27, "S 3p": 10, "H 1s": 1, "the rest": 8}}, "ground_state": {"method": "r²SCAN+rVV10", "program": "our DFT code", "energy_above_hull_meV_per_atom": 139, "magnetic_order": "none"}, "run_times": {"this_property": ["Our DFT code, r²SCAN+rVV10 single point with density of states (60 atoms, 36 k-points, 288-point k-mesh for the density of states): 4.3 min on 16 vCPUs (Intel Xeon)."]}}